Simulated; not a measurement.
{"formula": "Ca2Ag5Zn2", "space_group": "P4/mmm", "property": "Bader charges", "method": {"name": "r²SCAN, with Bader's analysis of the density", "program": "our DFT code", "known_error": "In our tests on over 100 crystals, our DFT code's and VASP's mean charges of an element differed by 0.01 e in the median, and by about 0.3 e at most, in perchlorates, where our DFT code's match a calculation with all the electrons."}, "notes": ["Sites are numbered by element in the order of the structure's list, and are given only where an element's atoms differ by 0.05 e or more.", "A Bader charge is not an oxidation state: in a salt it's usually smaller, and in an alloy it also counts how the atoms share the space.", "Our own script averages the atoms' charges, and gives any maximum of the density on a bond between two like atoms of a non-metal or metalloid to those atoms.", "Electrons between the atoms, as in an electride, count as an atom's unless the density has a maximum there."], "structure": {"cell": {"a": 4.326, "c": 9.689}, "sites": [["Ca", "1a", 0, 0, 0], ["Ca", "1b", 0, 0, 0.5], ["Ag", "1c", 0.5, 0.5, 0], ["Ag", "4i", 0, 0.5, 0.2228], ["Zn", "2h", 0.5, 0.5, 0.3739]], "relaxed_in": "r²SCAN", "starting_structure": "a calculated one from the Alexandria database"}, "values": {"mean_charges_e": {"Ca": 1.41, "Ag": -0.5, "Zn": -0.16}, "charges_of_unlike_sites_e": {"Ca1": 1.37, "Ca2": 1.44}, "mean_basin_volumes_Å3": {"Ca": 14.0, "Ag": 23.0, "Zn": 19.2}}, "ground_state": {"method": "r²SCAN", "program": "our DFT code", "energy_above_hull_meV_per_atom": 59, "magnetic_order": "none"}, "run_times": {"this_property": ["Our DFT code, r²SCAN single point with Bader charges (9 atoms, 486 k-points): 20 s on 4 vCPUs (AMD EPYC)."]}}